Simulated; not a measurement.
{"formula": "CsLiF2", "space_group": "C2/c", "property": "orbital make-up of the electronic states", "method": {"name": "r²SCAN, with Löwdin's projections of the states", "program": "our DFT code", "known_error": "In our tests on 61 crystals, our DFT code and VASP agreed within 0.05 eV on a centre and 1 point on a share nine times in ten, but another choice of orbitals often changes a share by 10 to 60% of itself, and typically moves a centre by 0.1 eV, or by 0.3 for an early metal's d and 0.7 for a metal's p."}, "notes": ["Our DFT code projects the states on free atoms' orbitals, made orthogonal by Löwdin's method, and our own script averages over energy, so counts and shares are approximate.", "A shell's centre is the mean energy of the middle 80% of its filled states, over all its element's atoms, and its marks are the means around their 10% and 90% points. Its count includes its share of the bonds, so a formally empty shell has one too.", "What a shell has below the lowest energy that is counted, as in the 2s bands of N, O and F, is left out, so its count can be short.", "Energies are from the valence-band top, and states are counted down to −12 eV, or −17 for Cs 5p. A shell may have gaps between its marks, so its centre is a mean and needn't be a level. Weight in a distant band can pull a mark far out, and the centre too.", "The shares of the highest filled and the lowest empty state are means over any states that are degenerate with them. Those within 0.3 eV can differ, since a flatter band nearby can outweigh that state.", "The empty d shell of Cs isn't projected on, so the other atoms' shares take in part of that weight.", "These states are calculated without spin–orbit coupling, which would split Cs 5p.", "The remaining notes are on the crystal's structure and ground state.", "The gap of a halide in r²SCAN is typically 25 to 35% too narrow, by our tests."], "caution": "Some of these results are doubtful; see the notes after them.", "structure": {"cell": {"a": 5.999, "b": 11.65, "c": 8.116, "beta": 93.58}, "sites": [["Cs", "8f", 0.239, 0.0919, 0.4305], ["Li", "8f", 0.2466, 0.2005, 0.8613], ["F", "4e", 0, 0.3219, 0.25], ["F", "4e", 0, 0.8637, 0.25], ["F", "8f", 0.2264, 0.356, 0.9231]], "relaxed_in": "r²SCAN", "starting_structure": "a measured one from the Crystallography Open Database"}, "values": {"filled_shells": {"Cs 5p": {"electrons_per_atom": 5.9, "centre_eV": -4.9, "lower_mark_eV": -5.5, "upper_mark_eV": -3.9}, "F 2p": {"electrons_per_atom": 5.9, "centre_eV": -0.6, "lower_mark_eV": -1.3, "upper_mark_eV": -0.1}}, "shares_within_0.3_eV_of_the_valence_band_top_percent": {"F 2p": 96, "the rest": 4}, "shares_within_0.3_eV_of_the_conduction_band_bottom_percent": {"F 2p": 1, "the rest": 99}, "shares_of_the_highest_filled_state_percent": {"F 2p": 95, "the rest": 5}, "shares_of_the_lowest_empty_state_percent": {"the rest": 100}}, "ground_state": {"method": "r²SCAN", "program": "our DFT code", "energy_above_hull_meV_per_atom": 0, "magnetic_order": "none"}, "notes_on_the_results": {"notes": ["The highest energy at which Cs 5p holds most of the states is −4.27 eV, and the next band begins 2.85 eV above that.", "The rest of the states lies in shells that aren't named, such as most elements' outer s, or in no orbital, as between the atoms. At the conduction-band bottom it is so large that the named shells are a poor description. Most metals' empty p shells aren't projected on, so their neighbours' counts and shares take in part of that weight."]}, "run_times": {"this_property": ["Our DFT code, r²SCAN single point with density of states (16 atoms, 75 k-points, 847-point k-mesh for the density of states): 26 s on 16 vCPUs (AMD EPYC)."]}}